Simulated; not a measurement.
{"material": "amorphous SiO₂/largely crystalline HfO₂ with an oxide layer of 50% Gd and 50% Sm, at 3.6×10¹⁴ cations/cm²", "family": "thinner and thicker dipole layers between amorphous silica and largely crystalline hafnia", "design": {"dopant": "Sm", "codopant": "Gd", "share": 50, "cations": 4}, "added_cations_1e14_per_cm2": {"Gd": 1.81, "Sm": 1.81}, "method": "Learned potentials made this structure. NEP89 quenched the two films, and PET-MAD relaxed them, and then, with every mass set to 25 u, melted the middle of the stack at 5000 K, held it at 3200 K for 4.5 ps, cooled it to 1400 K in 9 ps and then to 100 K, and relaxed it. r²SCAN in VASP at 420 eV (PAW, Γ point, dipole correction) then relaxed it for up to 12 steps, towards 0.12 eV/Å. Atoms tagged 0 stayed where the potentials put them, and those tagged 2 moved as one body. A threshold shift is the vacuum step of a blank, which is the same stack with a layer of HfO₂, less this stack's. The learned potential is poor for open 4f shells, so it melted Y in place of Gd, and only the DFT relaxation tells the two apart. There Gd is trivalent, with its 4f electrons held in the core, so their levels are left out of the gap. The learned potential is poor for open 4f shells, so it melted Y in place of Sm, and only the DFT relaxation tells the two apart. There Sm is trivalent, with its 4f electrons held in the core, so their levels are left out of the gap. Our DFT code has no PAW file of Eu, Gd or Yb with 4f in the core, so VASP calculated these cells. The undoped ones are our DFT code's. The blank's layer has as many cations as this one. What HSE06 adds to the blank is taken from a blank with eight. No cell was tested for whether bonds still join the silica to the hafnia.", "check_against_measurements": "At this dose the method failed its check. With La, Al and Y, mean shifts from the blank were 0.165 V off, where predicting no shift gives 0.166, though the three came out in the measured order. From the stack with no layer, which wasn't the check's zero, they were 0.05 V off. The measured values were interpolated or scaled from other doses, and the other elements and quantities are unchecked at this one. Measured with Gd alone, in other stacks: about −0.35 V from a cap of unknown dose, though +0.11 V without the gate's silicon overlayer (Caraveo-Frescas et al., Applied Physics Letters, 2012). No measured shift was compared for Sm.", "limits": "There is no silicon channel, gate metal or fixed charge, and the layer was put at the interface by hand. The potentials have no explicit long-range electrostatics. PET-MAD's energies favour large dipoles more than r²SCAN's do, so it probably exaggerates differences between layers. The slab's free faces can set its gap. The melt's height is fixed by an assumed volume for each oxide, which the added thickness mostly repeats.", "note": "This is one small glass. Its step scatters from glass to glass by 0.6 to 1.2 V, depending on the layer, so only the mean of many is a prediction. A state's shares are of its weight inside VASP's PAW spheres, and another division would give other shares.", "caution": "Some of these results are doubtful; see the notes after them.", "zero_of_the_shifts": "The blank only adds HfO₂ to HfO₂, which should shift nothing, yet its vacuum step lies 0.21 ± 0.05 V from that of the stack with no layer, for an unknown cause. So the zero of these shifts is unsure by about that much, and those from the blank were mostly more negative than the measured ones.", "threshold_shift_of_all_cells_V": {"mean": -0.301, "standard_error": 0.076, "cells": 128, "mean_from_the_stack_with_no_layer": -0.088}, "r2SCAN": {"vacuum_step_hafnia_less_silica_eV": -1.475, "slab_gap_eV": 3.75, "highest_filled_state_shares": {"Si": 0.03, "O": 0.97, "Hf": 0.0, "Sm": 0.0, "Gd": 0.0}, "lowest_empty_state_shares": {"Si": 0.0, "O": 0.13, "Hf": 0.85, "Sm": 0.0, "Gd": 0.02}, "threshold_shift_V": -0.464, "largest_force_left_eV_per_angstrom": 0.145, "dopants": {"Gd": {"effective_coordination_number": 5.55, "oxygen_bond_angstrom": 2.275, "share_of_its_oxygens_on_Si": 0.17, "share_of_its_oxygens_on_Hf": 1.0}, "Sm": {"effective_coordination_number": 4.18, "oxygen_bond_angstrom": 2.266, "share_of_its_oxygens_on_Si": 0.5, "share_of_its_oxygens_on_Hf": 0.7}}, "Si_O_Si_bridges": 43, "oxygens_on_one_Si": 9, "O_O_bonds": 0}, "structure_from_the_learned_potentials": {"cell_angstrom": [10.5, 10.5, 28.0], "elements": "Si O O Si O O O O O O O O O O Si O O O O Si O Si O Si O O O Si O O Si O Si Si O O O O O Si O O Si Si Si Si Si O O O O O O Si Si O O O Si Si Si Si O O O O O O Si Si O O O O O Hf O O Hf Hf O O O Hf Hf O Hf O Hf O O Hf O O O O O O O O O O Hf Hf O Hf O Hf Hf Hf O O Hf O O O O O O O O Hf O O O O O O Hf O O Hf O Hf Hf O Hf O Hf Hf Hf O O O O O O Sm O Sm Gd Gd O O", "tags": "0110000011001011011111110101001001100110111010111110011011000011000001101222211212122212221112222212212111211111211122111211212112221111222121221111111111", "positions_angstrom": [[5.218, 5.362, 8.011], [2.324, 5.946, 10.987], [8.075, 6.152, 9.684], [4.324, 3.213, 6.122], [1.137, 1.319, 5.938], [6.629, 0.207, 6.14], [0.399, 10.289, 8.092], [4.559, 6.758, 7.452], [3.728, 3.059, 9.784], [0.184, 9.57, 14.413], [2.836, 3.386, 5.48], [2.194, 7.564, 6.668], [0.794, 8.116, 9.992], [7.838, 1.337, 8.258], [2.367, 2.341, 9.236], [0.033, 5.565, 9.992], [4.456, 1.588, 6.251], [9.014, 9.39, 9.659], [5.534, 9.126, 12.982], [1.288, 2.258, 12.074], [5.38, 5.218, 9.615], [3.957, 10.212, 9.268], [4.302, 10.213, 10.842], [6.872, 7.053, 10.199], [0.028, 6.51, 5.52], [9.101, 9.762, 12.239], [10.154, 7.907, 7.673], [0.834, 6.693, 10.87], [5.563, 3.87, 5.246], [4.366, 4.037, 7.545], [10.13, 0.032, 13.201], [4.326, 9.26, 6.299], [7.028, 4.199, 5.948], [9.234, 5.155, 9.146], [0.284, 6.947, 12.352], [3.38, 8.829, 8.664], [7.637, 2.713, 6.156], [6.052, 7.949, 9.295], [6.363, 2.827, 10.155], [1.472, 2.885, 6.217], [5.835, 6.821, 14.295], [6.838, 10.078, 10.962], [5.539, 10.34, 11.894], [0.607, 7.782, 6.35], [3.429, 5.663, 12.134], [0.201, 0.11, 6.471], [8.407, 10.279, 10.865], [2.842, 5.234, 13.562], [0.775, 0.722, 12.286], [6.845, 7.074, 11.808], [5.579, 1.236, 12.674], [1.792, 2.91, 7.808], [9.182, 0.542, 6.159], [5.653, 7.523, 12.87], [7.85, 2.31, 9.582], [9.522, 5.233, 7.569], [8.741, 3.632, 9.407], [2.757, 0.796, 9.062], [10.381, 8.952, 8.905], [7.81, 1.194, 6.656], [5.103, 0.162, 6.692], [3.623, 8.076, 7.239], [1.322, 2.538, 10.472], [8.607, 1.397, 10.702], [5.194, 0.178, 8.3], [0.514, 9.245, 5.636], [6.644, 5.122, 7.243], [0.252, 3.848, 5.744], [9.777, 5.136, 5.982], [5.04, 3.765, 10.33], [2.664, 2.515, 12.906], [8.309, 4.967, 5.26], [0.447, 9.754, 19.142], [5.487, 8.479, 20.929], [5.488, 5.76, 20.745], [1.99, 7.015, 22.327], [1.989, 5.761, 20.745], [5.508, 4.869, 16.898], [10.388, 3.833, 17.118], [5.485, 1.759, 22.318], [7.336, 9.729, 19.026], [3.735, 0.466, 22.683], [3.623, 9.91, 19.024], [7.236, 9.597, 21.215], [0.237, 4.352, 21.232], [1.984, 3.234, 20.936], [1.82, 3.732, 14.456], [7.233, 2.907, 22.752], [8.984, 1.76, 22.321], [8.986, 3.238, 20.94], [9.413, 1.162, 14.14], [4.029, 3.47, 17.166], [9.038, 10.164, 17.01], [7.236, 8.161, 22.749], [1.98, 0.511, 20.732], [8.99, 5.766, 20.751], [8.983, 0.512, 20.732], [1.988, 8.482, 20.928], [3.577, 3.065, 15.28], [0.234, 2.906, 22.754], [5.485, 0.509, 20.731], [8.564, 4.871, 16.771], [3.736, 4.349, 21.225], [2.029, 8.761, 18.219], [2.079, 4.314, 17.067], [5.412, 6.001, 18.671], [3.738, 8.163, 22.747], [2.021, 5.679, 18.602], [7.178, 3.395, 17.322], [10.47, 0.562, 15.894], [8.869, 2.434, 16.481], [3.821, 4.604, 19.031], [5.487, 7.013, 22.328], [0.319, 4.568, 18.992], [5.614, 2.172, 16.903], [3.822, 1.991, 18.515], [7.233, 0.465, 22.688], [3.74, 5.718, 22.7], [5.787, 9.961, 16.891], [6.605, 7.111, 17.536], [1.626, 10.244, 16.895], [3.737, 9.598, 21.211], [6.884, 4.512, 19.04], [10.461, 1.982, 18.318], [7.238, 5.718, 22.705], [8.478, 5.627, 14.007], [8.988, 8.484, 20.937], [1.062, 7.148, 17.662], [8.919, 0.747, 18.718], [5.487, 3.234, 20.933], [0.245, 5.719, 22.708], [1.983, 1.759, 22.319], [7.277, 1.821, 18.72], [5.445, 0.669, 18.427], [7.369, 8.872, 17.092], [0.23, 4.842, 15.217], [0.238, 9.6, 21.213], [0.232, 0.465, 22.688], [8.99, 7.016, 22.333], [7.172, 5.971, 15.489], [7.236, 4.352, 21.23], [3.558, 7.144, 18.52], [3.734, 2.907, 22.749], [0.241, 8.162, 22.747], [0.336, 3.293, 12.942], [6.795, 3.78, 14.85], [4.29, 7.003, 12.18], [5.016, 2.958, 13.691], [4.603, 4.366, 11.827], [10.073, 6.987, 14.351], [8.957, 3.471, 14.328], [1.905, 1.189, 18.727], [8.282, 7.737, 15.617], [0.869, 2.359, 15.768]]}, "structure_after_r2SCAN": {"cell_angstrom": [10.5, 10.5, 28.0], "elements": "Si O O Si O O O O O O O O O O Si O O O O Si O Si O Si O O O Si O O Si O Si Si O O O O O Si O O Si Si Si Si Si O O O O O O Si Si O O O Si Si Si Si O O O O O O Si Si O O O O O Hf O O Hf Hf O O O Hf Hf O Hf O Hf O O Hf O O O O O O O O O O Hf Hf O Hf O Hf Hf Hf O O Hf O O O O O O O O Hf O O O O O O Hf O O Hf O Hf Hf O Hf O Hf Hf Hf O O O O O O Sm O Sm Gd Gd O O", "tags": "0110000011001011011111110101001001100110111010111110011011000011000001101222211212122212221112222212212111211111211122111211212112221111222121221111111111", "positions_angstrom": [[5.218, 5.362, 8.011], [2.35, 5.884, 10.891], [8.066, 6.053, 9.716], [4.324, 3.213, 6.122], [1.137, 1.319, 5.938], [6.629, 0.207, 6.14], [0.399, 10.289, 8.092], [4.559, 6.758, 7.452], [3.745, 3.044, 9.758], [0.291, 9.462, 14.28], [2.836, 3.386, 5.48], [2.194, 7.564, 6.668], [0.804, 8.108, 9.975], [7.838, 1.337, 8.258], [2.384, 2.33, 9.207], [0.047, 5.544, 9.96], [4.456, 1.588, 6.251], [9.0, 9.371, 9.615], [5.521, 9.028, 12.98], [1.329, 2.145, 12.0], [5.388, 5.218, 9.615], [3.962, 10.204, 9.268], [4.296, 10.171, 10.845], [6.829, 6.944, 10.156], [0.028, 6.51, 5.52], [9.103, 9.66, 12.182], [10.154, 7.907, 7.673], [0.873, 6.665, 10.81], [5.563, 3.87, 5.246], [4.366, 4.037, 7.545], [10.19, -0.088, 13.081], [4.326, 9.26, 6.299], [7.028, 4.199, 5.948], [9.243, 5.11, 9.141], [0.377, 6.906, 12.307], [3.38, 8.829, 8.664], [7.637, 2.713, 6.156], [6.102, 7.883, 9.214], [6.381, 2.84, 10.169], [1.472, 2.885, 6.217], [5.857, 6.703, 14.268], [6.824, 9.921, 10.934], [5.55, 10.228, 11.881], [0.607, 7.782, 6.35], [3.379, 5.596, 12.105], [0.201, 0.11, 6.471], [8.375, 10.205, 10.837], [2.749, 5.126, 13.506], [0.802, 0.606, 12.135], [6.734, 6.937, 11.762], [5.691, 1.126, 12.639], [1.792, 2.91, 7.808], [9.182, 0.542, 6.159], [5.607, 7.424, 12.863], [7.855, 2.282, 9.59], [9.522, 5.233, 7.569], [8.79, 3.575, 9.414], [2.771, 0.787, 9.046], [10.381, 8.952, 8.905], [7.81, 1.194, 6.656], [5.103, 0.162, 6.692], [3.623, 8.076, 7.239], [1.334, 2.521, 10.427], [8.539, 1.332, 10.725], [5.194, 0.178, 8.3], [0.514, 9.245, 5.636], [6.644, 5.122, 7.243], [0.252, 3.848, 5.744], [9.777, 5.136, 5.982], [5.042, 3.755, 10.314], [2.701, 2.358, 12.852], [8.309, 4.967, 5.26], [0.512, 9.692, 18.964], [5.548, 8.444, 20.739], [5.549, 5.725, 20.554], [2.051, 6.98, 22.136], [2.05, 5.726, 20.554], [5.537, 4.834, 16.768], [10.426, 3.746, 17.05], [5.546, 1.724, 22.128], [7.39, 9.694, 18.864], [3.796, 0.431, 22.492], [3.69, 9.845, 18.839], [7.297, 9.562, 21.025], [0.298, 4.317, 21.042], [2.045, 3.199, 20.746], [1.861, 3.558, 14.398], [7.294, 2.872, 22.562], [9.045, 1.724, 22.13], [9.048, 3.203, 20.749], [9.51, 1.051, 14.041], [4.101, 3.417, 17.082], [9.102, 10.113, 16.866], [7.297, 8.126, 22.558], [2.041, 0.476, 20.541], [9.052, 5.73, 20.56], [9.044, 0.477, 20.541], [2.05, 8.446, 20.738], [3.609, 2.977, 15.223], [0.296, 2.871, 22.564], [5.546, 0.473, 20.54], [8.645, 4.821, 16.698], [3.798, 4.314, 21.035], [2.104, 8.678, 18.083], [2.129, 4.18, 16.992], [5.467, 5.961, 18.506], [3.799, 8.128, 22.557], [2.085, 5.618, 18.433], [7.226, 3.344, 17.158], [10.551, 0.422, 15.745], [8.925, 2.358, 16.392], [3.879, 4.565, 18.882], [5.549, 6.978, 22.137], [0.378, 4.567, 18.857], [5.658, 2.124, 16.742], [3.919, 1.941, 18.414], [7.294, 0.43, 22.497], [3.801, 5.683, 22.509], [5.865, 9.929, 16.727], [6.663, 7.078, 17.394], [1.698, 10.109, 16.73], [3.799, 9.563, 21.021], [6.926, 4.47, 18.866], [10.473, 1.986, 18.302], [7.299, 5.683, 22.515], [8.58, 5.596, 13.964], [9.049, 8.449, 20.747], [1.179, 7.072, 17.412], [8.952, 0.73, 18.547], [5.548, 3.198, 20.743], [0.306, 5.684, 22.518], [2.045, 1.724, 22.129], [7.304, 1.775, 18.553], [5.507, 0.624, 18.265], [7.429, 8.837, 16.958], [0.289, 4.655, 15.163], [0.3, 9.564, 21.023], [0.293, 0.43, 22.498], [9.051, 6.981, 22.143], [7.275, 5.945, 15.418], [7.298, 4.317, 21.04], [3.618, 7.08, 18.376], [3.796, 2.872, 22.558], [0.303, 8.127, 22.556], [0.39, 3.167, 12.879], [6.902, 3.75, 14.873], [4.193, 6.957, 12.248], [5.126, 2.888, 13.669], [4.583, 4.349, 11.802], [10.289, 6.925, 14.393], [9.027, 3.406, 14.224], [1.952, 1.144, 18.502], [8.347, 7.714, 15.514], [0.961, 2.198, 15.751]]}, "notes_on_the_results": {"known_limit": "Where our DFT code holds a lanthanide's 4f shell in the core, it uses pslibrary's PAW files with an added f projector. That projector was set by agreement with VASP, so a repeat in VASP isn't wholly independent. "}, "run_times": ["melt and quench of 2 cells with the learned potential PET-MAD, 64 runs (154 atoms): 2,703 to 4,880 s each on 4 vCPUs (AMD EPYC).", "r²SCAN relaxation in VASP, 128 runs (154 atoms): 825 to 3,685 s each on 16 vCPUs (AMD EPYC, Intel Xeon).", "HSE06 single point in VASP, 4 runs (154 atoms): 1,452 to 1,565 s each on 16 vCPUs (AMD EPYC)."]}